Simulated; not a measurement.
{"material": "Al0.75Sc0.25N with Zn on 2.08% of the cation sites and Si on 2.08% of the cation sites, stress-free", "wanted": "its permittivity, stiffness and piezoelectric constants", "series": ["Al0.75Sc0.25N with 1 X on cation sites and 1 Si on cation sites, in a cell of 48 formula units, stress-free: the element X changes", "Al0.75Sc0.25N with 1 Zn on cation sites and 1 X on cation sites, in a cell of 48 formula units, stress-free: the element X changes", "Al0.75Sc0.25N with n Zn on cation sites and n Si on cation sites, in a cell of 48 formula units, stress-free: the number n changes"], "method": "Plane-wave PAW DFT in our DFT code, at 0 K, in a neutral periodic cell of 48 formula units, Al34Sc12SiZnN48, with a smooth cutoff centred at 570 eV (510 in HSE06). Structures were searched with the learned potential PET-MAD, and relaxed on the forces of r²SCAN+rVV10. The cations are in one fixed quasi-random arrangement. The cell's a and c are relaxed, and it keeps its hexagonal shape. Values in r²SCAN, PBEsol, LDA and HSE06 are each relaxed again in that functional, on its own lattice. Gaps are between the last filled and the first empty level on four k-points that include Γ, after a search for lower electronic states. Optical permittivities and Born charges are by perturbation theory, on k-points that our DFT code refines. The ions' harmonic response, the stiffness and the Berry phases are by finite differences on the k-point (¼, ¼, ¼), and in HSE06 on those four points.", "definitions": "Permittivities are relative and at fixed strain, stiffnesses are at fixed field, and piezoelectric constants are the proper ones. All are those of one domain, with no part from moving walls, hopping defects or a change of phase. Axis 3 is c, from a cation to the anion that it bonds along c, and the tensors are averaged about it. d33f = e33/C33 and e31f = e31 − e33·C13/C33 are a clamped film's, kt² = e33²/(e33² + ε₀·ε33·C33), and the sound speed is the longitudinal one at open circuit. The effective polar frequency is that at which one vibration with all the Born charges' strength would give the ions' part of the permittivity. The shifts are means along axis 3, for a field or a strain along it, and linearity is tested only there. Coordinations are Hoppe's effective ones.", "known_errors": ["Mean errors of r²SCAN+rVV10 against measurements at room temperature, with marks that were set beforehand: undoped wurtzites' stiffness, 5% on 15 values (mark 10%); undoped wurtzites' piezoelectric constants, 17% on 6 values (mark 20%); undoped wurtzites' static permittivity, 8% on 5 values (mark 15%); AlScN's stiffness, 5% on 14 values (mark 10%) and 8% on 6 changes with doping (mark 50%); AlScN's piezoelectric constants e, 10% on 11 values (mark 20%) and 22% on 2 changes with doping (mark 50%); AlScN's piezoelectric constants d, 13% on 7 values (mark 30%); d33 in wurtzite alloys other than AlScN, 57% on 4 values (mark 30%), which misses; their gain in d33, 37% on 6 changes with doping (mark 50%); AlN alloys' coupling, 36% on 7 values (mark 30%) and 65% on 2 changes with doping (mark 50%), which misses; AlN alloys' sound speed, 6% on 5 values (mark 7%) and 20% on 3 changes with doping (mark 50%); AlN alloys' static permittivity, 19% on 8 values (mark 20%); wurtzites' optical permittivity, 12% on 11 values (mark 10%) and 37% on 5 changes with doping (mark 50%), which misses.", "For AlN and its alloys alone, the sizes were off by these amounts: static permittivity −35 to +15% (9 values); constants e −13 to +24% (14 values); constants d −22 to +28% (9 values); coupling −4 to +94% (7 values); stiffness −16 to +14% (19 values); optical permittivity −6 to −3% (3 values).", "Most alloys' measured values are films' or resonators', and laboratories differ by up to about half, so that error may not all be the method's. Strained films, GaN's piezoelectric constants and hosts other than AlN, GaN and ZnO weren't checked against measurements.", "Against denser k-meshes, in three alloys, the semilocal permittivities, stiffnesses and e33 moved by 0.2% at most, and the shears' e by under 2%.", "In 8 polar cells VASP, along our DFT code's patterns of shifts, differed on average by 12.6% in the ions' part of ε33, 1.2% in e33 and 0.3% in C33.", "In 12 nitride alloys, the standard deviation between two or three quasi-random arrangements was 0 to 8% in e33, 1 to 12% in d33f and 0 to 5% in ε33."], "phases": {"wurtzite": {"static_permittivity_33": {"r²SCAN+rVV10": 11.96, "r²SCAN": 11.98, "PBEsol": 12.78, "LDA": 12.55, "HSE06": 11.84}, "static_permittivity_11": {"r²SCAN+rVV10": 9.14, "r²SCAN": 9.18, "PBEsol": 9.69, "LDA": 9.49, "HSE06": 8.98}, "optical_permittivity_33": {"r²SCAN+rVV10": 5.04, "r²SCAN": 5.02, "PBEsol": 5.52, "LDA": 5.45, "HSE06": 4.83}, "optical_permittivity_11": {"r²SCAN+rVV10": 4.83, "r²SCAN": 4.81, "PBEsol": 5.25, "LDA": 5.19, "HSE06": 4.63}, "e33_C_per_m2": {"r²SCAN+rVV10": 2.14, "r²SCAN": 2.07, "PBEsol": 2.25, "LDA": 2.37, "HSE06": 2.16}, "e31_C_per_m2": {"r²SCAN+rVV10": -0.7, "r²SCAN": -0.67, "PBEsol": -0.72, "LDA": -0.76, "HSE06": -0.69}, "e15_C_per_m2": {"r²SCAN+rVV10": -0.29, "r²SCAN": -0.27, "PBEsol": -0.3, "LDA": -0.31, "HSE06": -0.28}, "d33_pm_per_V": {"r²SCAN+rVV10": 13.6, "r²SCAN": 12.7, "PBEsol": 16.6, "LDA": 17.4, "HSE06": 13.7}, "d31_pm_per_V": {"r²SCAN+rVV10": -5.1, "r²SCAN": -4.8, "PBEsol": -6.2, "LDA": -6.5, "HSE06": -5.1}, "d15_pm_per_V": {"r²SCAN+rVV10": -2.8, "r²SCAN": -2.6, "PBEsol": -3.1, "LDA": -3.1, "HSE06": -2.7}, "d33f_pm_per_V": {"r²SCAN+rVV10": 8.4, "r²SCAN": 8.04, "PBEsol": 9.73, "LDA": 9.96, "HSE06": 8.51}, "e31f_C_per_m2": {"r²SCAN+rVV10": -1.78, "r²SCAN": -1.68, "PBEsol": -1.96, "LDA": -2.11, "HSE06": -1.78}, "thickness_coupling_kt2_percent": {"r²SCAN+rVV10": 14.5, "r²SCAN": 13.6, "PBEsol": 16.2, "LDA": 17.5, "HSE06": 14.9}, "C33_GPa": {"r²SCAN+rVV10": 255, "r²SCAN": 257, "PBEsol": 231, "LDA": 238, "HSE06": 254}, "C11_GPa": {"r²SCAN+rVV10": 330, "r²SCAN": 329, "PBEsol": 310, "LDA": 325, "HSE06": 331}, "C12_GPa": {"r²SCAN+rVV10": 147, "r²SCAN": 144, "PBEsol": 144, "LDA": 153, "HSE06": 146}, "C13_GPa": {"r²SCAN+rVV10": 129, "r²SCAN": 126, "PBEsol": 127, "LDA": 136, "HSE06": 129}, "C44_GPa": {"r²SCAN+rVV10": 103, "r²SCAN": 103, "PBEsol": 96, "LDA": 100, "HSE06": 105}, "sound_speed_along_c_km_per_s": {"r²SCAN+rVV10": 9.34, "r²SCAN": 9.34, "PBEsol": 8.99, "LDA": 9.08, "HSE06": 9.33}, "gap_eV": {"r²SCAN+rVV10": 3.68, "r²SCAN": 3.7, "PBEsol": 3.24, "LDA": 3.21, "HSE06": 4.64}, "lattice_constants_A": {"r²SCAN+rVV10": [3.216, 5.012], "r²SCAN": [3.219, 5.025], "PBEsol": [3.222, 5.006], "LDA": [3.197, 4.958], "HSE06": [3.218, 5.01]}, "what_explains_them_in_r²SCAN+rVV10": {"c_over_a": 1.559, "mean_u": 0.3897, "least_and_most_buckling_of_a_column_A": [0.34, 0.63], "volume_per_cation_site_A3": 22.45, "density_g_per_cm3": 3.426, "by_element": {"Al": {"coordination": 4.0, "bond_A": 1.9, "bader_charge_e": 2.5, "born_charge_11_33_e": [2.61, 2.74], "shift_against_N_pm_per_MV_per_cm": 0.25, "shift_against_N_pm_per_percent_of_strain": 0.97}, "Sc": {"coordination": 4.0, "bond_A": 2.071, "bader_charge_e": 1.88, "born_charge_11_33_e": [2.99, 3.24], "shift_against_N_pm_per_MV_per_cm": 0.43, "shift_against_N_pm_per_percent_of_strain": 2.26}, "Zn": {"coordination": 4.0, "bond_A": 2.038, "bader_charge_e": 1.08, "born_charge_11_33_e": [1.8, 1.9], "shift_against_N_pm_per_MV_per_cm": 0.3, "shift_against_N_pm_per_percent_of_strain": 0.93}, "Si": {"coordination": 4.0, "bond_A": 1.789, "bader_charge_e": 3.13, "born_charge_11_33_e": [3.21, 3.41], "shift_against_N_pm_per_MV_per_cm": 0.18, "shift_against_N_pm_per_percent_of_strain": 0.42}, "N": {"coordination": 3.8, "bond_A": 1.927, "bader_charge_e": -2.33, "born_charge_11_33_e": [-2.7, -2.86]}}, "largest_shear_stress_that_the_held_shape_leaves_GPa": 0.8, "effective_polar_frequency_11_33_per_cm": [623, 520], "ions'_part_of_the_permittivity_33": {"linear": 6.92, "between fields of ±1 MV/cm": 6.91}, "with_the_ions_clamped": {"e33_C_per_m2": -0.53, "C33_GPa": 392}, "ions'_part_of_e33_C_per_m2": {"linear": 2.67, "between strains of ±0.5%": 2.67}}}}, "changes": {"from": "AlN with Sc on 25% of the cation sites, stress-free", "the wurtzite phase's static permittivity along c": {"r²SCAN+rVV10": -0.01, "r²SCAN": 0.0, "PBEsol": -0.02, "LDA": -0.03, "HSE06": -0.02, "methods_agree_on_the_sign": "too close to tell"}, "the wurtzite phase's e33, in C/m²": {"r²SCAN+rVV10": -0.11, "r²SCAN": -0.1, "PBEsol": -0.11, "LDA": -0.12, "HSE06": -0.11, "methods_agree_on_the_sign": "yes"}, "the wurtzite phase's d33 with its plane clamped, in pm/V": {"r²SCAN+rVV10": -0.66, "r²SCAN": -0.62, "PBEsol": -0.82, "LDA": -0.88, "HSE06": -0.69, "methods_agree_on_the_sign": "yes"}, "the wurtzite phase's thickness coupling kt², in %": {"r²SCAN+rVV10": -1.6, "r²SCAN": -1.4, "PBEsol": -1.8, "LDA": -2.0, "HSE06": -1.7, "methods_agree_on_the_sign": "yes"}, "the wurtzite phase's C33, in GPa": {"r²SCAN+rVV10": 7, "r²SCAN": 6, "PBEsol": 7, "LDA": 8, "HSE06": 8, "methods_agree_on_the_sign": "yes"}}, "r²SCAN+rVV10_structure_of_the_wurtzite_phase": {"cell_A": [[9.647, 0.0, 0.0], [0.0, 11.14, 0.0], [0.0, 0.0, 10.025]], "fractional_positions": {"Al": "0.9986 0.0040 0.0012; 0.1620 0.2509 0.0032; 0.9989 0.1642 0.2510; 0.1612 0.4106 0.2476; 0.9929 0.0019 0.5022; 0.1541 0.2532 0.5005; 0.9960 0.1696 0.7531; 0.1581 0.4130 0.7538; 0.0009 0.4981 0.9958; 0.1564 0.9202 0.2580; 0.9943 0.4981 0.5043; 0.1550 0.7527 0.5066; 0.9890 0.6648 0.7469; 0.1579 0.9200 0.7477; 0.3308 0.1729 0.2625; 0.5046 0.4108 0.2571; 0.5092 0.2491 0.4987; 0.3322 0.4958 0.0071; 0.5024 0.7478 0.9981; 0.5081 0.9207 0.2584; 0.5108 0.7503 0.5053; 0.5055 0.9125 0.7459; 0.8365 0.2476 0.9989; 0.6706 0.1627 0.2581; 0.6752 0.9980 0.5040; 0.8348 0.2514 0.5029; 0.6740 0.1661 0.7479; 0.6650 0.5024 0.9953; 0.8368 0.7491 0.9995; 0.8373 0.9194 0.2534; 0.6787 0.5017 0.5046; 0.8354 0.7503 0.5035; 0.6783 0.6709 0.7548; 0.8394 0.9163 0.7491", "Sc": "0.1537 0.7509 0.9925; 0.3306 0.9981 0.0080; 0.5030 0.2537 0.0029; 0.3329 0.9945 0.4830; 0.3284 0.1636 0.7363; 0.5032 0.4187 0.7380; 0.3303 0.6734 0.2434; 0.3263 0.4976 0.4840; 0.3315 0.6693 0.7429; 0.6733 0.9950 0.9946; 0.8371 0.4142 0.2458; 0.6713 0.6703 0.2427", "Zn": "0.0001 0.6669 0.2551", "Si": "0.8375 0.4167 0.7540", "N": "0.9992 0.0041 0.1924; 0.1643 0.2457 0.1947; 0.9948 0.1654 0.4423; 0.1439 0.4107 0.4359; 0.9959 0.0079 0.6913; 0.1467 0.2558 0.6886; 0.9990 0.1692 0.9427; 0.1660 0.4149 0.9435; 0.0118 0.4963 0.1797; 0.1626 0.7666 0.1935; 0.9973 0.6617 0.4612; 0.1448 0.9123 0.4454; 0.9895 0.4926 0.6994; 0.1466 0.7558 0.7002; 0.9814 0.6539 0.9330; 0.1546 0.9281 0.9345; 0.3328 0.0040 0.2279; 0.5027 0.2451 0.2134; 0.3300 0.1844 0.4551; 0.5196 0.4144 0.4514; 0.3331 0.9815 0.6931; 0.5151 0.2421 0.6879; 0.3231 0.1731 0.9444; 0.4989 0.4289 0.9425; 0.3342 0.4827 0.2044; 0.5016 0.7678 0.1849; 0.3325 0.6846 0.4604; 0.5213 0.9101 0.4458; 0.3142 0.4920 0.6885; 0.5195 0.7494 0.6931; 0.3400 0.6588 0.9577; 0.4991 0.9050 0.9328; 0.6694 0.0022 0.2033; 0.8332 0.2364 0.1877; 0.6738 0.1639 0.4491; 0.8342 0.4145 0.4524; 0.6733 0.0003 0.6971; 0.8344 0.2623 0.6967; 0.6796 0.1716 0.9338; 0.8330 0.4136 0.9336; 0.6560 0.4917 0.1817; 0.8390 0.7645 0.1848; 0.6718 0.6638 0.4521; 0.8352 0.9152 0.4451; 0.6957 0.5037 0.6980; 0.8336 0.7542 0.6930; 0.6698 0.6673 0.9465; 0.8505 0.9093 0.9364"}}, "run_times": ["one phase's search with PET-MAD, and its r²SCAN+rVV10 relaxations in our DFT code, 2 runs (96 atoms): 242 to 317 s each on 8 vCPUs (Intel Xeon).", "r²SCAN+rVV10 relaxations and responses to fields and strains, for 1 phase, in our DFT code (96 atoms): 586 s on 16 vCPUs (AMD EPYC).", "the phases relaxed again in r²SCAN, in our DFT code, with steps from PET-MAD (96 atoms): 39 s on 8 vCPUs (AMD EPYC).", "r²SCAN relaxations and responses to fields and strains, for 1 phase, in our DFT code (96 atoms): 827 s on 16 vCPUs (Intel Xeon).", "the phases relaxed again in PBEsol, in our DFT code, with steps from PET-MAD (96 atoms): 47 s on 8 vCPUs (Intel Xeon).", "PBEsol relaxations and responses to fields and strains, for 1 phase, in our DFT code (96 atoms): 809 s on 16 vCPUs (AMD EPYC).", "the phases relaxed again in LDA, in our DFT code, with steps from PET-MAD (96 atoms): 74 s on 8 vCPUs (Intel Xeon).", "LDA relaxations and responses to fields and strains, for 1 phase, in our DFT code (96 atoms): 395 s on 16 vCPUs (Intel Xeon).", "HSE06 relaxations and responses to fields and strains, for 1 phase, in our DFT code (96 atoms): 3,948 s on 16 vCPUs (AMD EPYC)."]}